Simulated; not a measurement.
{"formula": "Ca3Mg2Al9", "space_group": "Immm", "property": "orbital make-up of the electronic states", "method": {"name": "r²SCAN, with Löwdin's projections of the states", "program": "our DFT code", "known_error": "In our tests on 61 crystals, our DFT code and VASP agreed within 0.05 eV on a centre and 1 point on a share nine times in ten, but another choice of orbitals often changes a share by 10 to 60% of itself, and typically moves a centre by 0.1 eV, or by 0.3 for an early metal's d and 0.7 for a metal's p."}, "notes": ["Our DFT code projects the states on free atoms' orbitals, made orthogonal by Löwdin's method, and our own script averages over energy, so counts and shares are approximate.", "A shell's centre is the mean energy of the middle 80% of its filled states, over all its element's atoms, and its marks are the means around their 10% and 90% points. Its count includes its share of the bonds, so a formally empty shell has one too.", "Energies are from the Fermi level, and states are counted down to −17 eV. A shell may have gaps between its marks, so its centre is a mean and needn't be a level. Weight in a distant band can pull a mark far out, and the centre too.", "Densities of states are of both spins, and are converged to about 5%, except beside narrow peaks and in dips. Those at the Fermi level are averaged over about 0.1 eV, so beside a steep edge they take in its tail.", "The rest of the states lies in shells that aren't named, such as most elements' outer s, or in no orbital, as between the atoms. Most metals' empty p shells aren't projected on, so their neighbours' counts and shares take in part of that weight.", "The empty d shell of Ca is projected on for the shares, and not for the counts.", "The d shell of Ca is wide enough to take in part of the neighbours' states, so its weight at the Fermi level can be too high."], "structure": {"cell": {"a": 4.485, "b": 9.906, "c": 13.411}, "sites": [["Ca", "2a", 0, 0, 0], ["Ca", "4i", 0, 0, 0.2986], ["Mg", "4h", 0, 0.1881, 0.5], ["Al", "2d", 0.5, 0, 0.5], ["Al", "8l", 0, 0.2795, 0.1446], ["Al", "8l", 0, 0.3665, 0.3385]], "relaxed_in": "r²SCAN", "starting_structure": "a calculated one from the Alexandria database"}, "values": {"filled_shells": {"Al 3p": {"electrons_per_atom": 2.6, "centre_eV": -2.89, "lower_mark_eV": -6.5, "upper_mark_eV": -0.8}}, "states_at_the_fermi_level_per_eV_per_atom": 0.37, "mean_states_per_eV_per_atom_in_ranges_from_the_fermi_level": {"−1.5 to 0 eV": 0.36, "−0.3 to 0 eV": 0.36, "0 to 0.3 eV": 0.38, "0 to 1.5 eV": 0.42}, "shares_at_the_fermi_level_percent": {"Al 3p": 51, "Ca 3d": 23, "the rest": 25}, "states_at_the_fermi_level_per_eV_per_atom_of_its_element": {"Ca 3d": 0.4, "Al 3p": 0.29}}, "ground_state": {"method": "r²SCAN", "program": "our DFT code", "energy_above_hull_meV_per_atom": 24, "magnetic_order": "none"}, "notes_on_the_results": {"notes": ["Within 1.5 eV of the Fermi level the density of states, per eV and atom and averaged over about 0.1 eV, is highest (0.56) at the upper end of that range. Within 1.5 eV of the Fermi level it is lowest (0.27) at −0.55 eV."]}, "run_times": {"this_property": ["Our DFT code, r²SCAN single point with density of states, 2 runs (14 atoms, 9×9×9 k-mesh, 16×16×16 k-mesh for the density of states): 64 to 81 s each on 16 vCPUs (AMD EPYC).", "Of these, the runs added for the analysis of the shells (methods run: r²SCAN) used 22 vCPU-minutes.", "Of these, the runs added for the analysis of the Fermi level (methods run: r²SCAN) used 17 vCPU-minutes.", "A calculation may also rest on runs that weren't added for it."]}}